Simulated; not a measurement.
{"formula": "BaRhPuO6", "space_group": "P-31c", "property": "band gap", "method": {"name": "HSE06, without phonons or spin–orbit coupling", "program": "dft", "known_error": "We have no test on such magnets, and in our tests on four magnetic dioxides of actinides HSE06 missed the measured gap by 0.3 eV on average."}, "notes": ["Spin–orbit coupling, which is left out, splits a partly filled f shell, and may change this gap markedly.", "The remaining notes are on the crystal's structure and ground state.", "A partly filled 5f shell has several states in r²SCAN, and a calculation can end in one that is up to 0.1 eV per atom above the lowest, with another gap and another ranking of the magnetic orders.", "r²SCAN puts the filled 5f levels of plutonium too high and the empty ones too low, so the real gap may be much wider than r²SCAN's, as it was by 1.5 to 2 eV in our tests of three dioxides.", "r²SCAN can choose the wrong magnetic order, or give one to a crystal that really has none."], "caution": "The crystal's structure or ground state is in some doubt; see the notes after the results.", "structure": {"cell": {"a": 5.244, "c": 12.004}, "sites": [["Ba", "2b", 0, 0, 0], ["Rh", "2c", "1/3", "2/3", 0.25], ["Pu", "2d", "2/3", "1/3", 0.25], ["O", "12i", 0.0011, 0.3633, 0.1554]], "relaxed_in": "r²SCAN", "starting_structure": "a calculated one from the Alexandria database"}, "values": {"band_gap_eV": 1.76, "gap_type": "indirect", "valence_top_at": "Γ", "conduction_bottom_at": "M", "least_direct_gap_eV": 1.86, "least_direct_gap_at": "Γ", "band_gap_with_spin_orbit_eV": null}, "ground_state": {"method": "r²SCAN", "program": "dft", "energy_above_hull_meV_per_atom": 99, "band_gap_eV": 0.74, "band_gap_with_spin_orbit_eV": 0.56, "magnetic_order": "antiferromagnetic", "kind_of_order_is_decided_in_this_method": false}, "notes_on_the_results": {"notes": ["HSE06 with spin–orbit coupling isn't set up here for magnets. The change that the coupling makes in r²SCAN would leave a gap of 1.59 eV, but what it does to this partly filled shell there needn't hold in HSE06.", "The remaining notes are on the crystal's structure and ground state.", "The ground state's moments on plutonium are the spins alone, without the orbital moments that spin–orbit coupling brings. The real moments on plutonium, and their order, may be quite different, or they may vanish.", "The magnetic order is undecided, since the lowest states are too close to rank with confidence."]}, "run_times": {"this_property": ["HSE06 single point, 2 runs (18 atoms, 32 k-points, spin-polarised): 5.2 to 6.0 min each on 16 vCPUs (Intel Xeon).", "PBEsol+U single point, 7 runs (18 atoms, 12 k-points, spin-polarised): 24 s to 5.8 min each on 4 vCPUs (Intel Xeon), summing to 26 min.", "PBEsol+U search for the lowest filling of the orbitals (18 atoms, 12 k-points, spin-polarised, light settings): 52 s on 4 vCPUs (Intel Xeon).", "Together these used 4.8 vCPU-hours."]}}